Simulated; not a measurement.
{"formula": "CrIr5P", "space_group": "P4/mmm", "property": "magnetocrystalline anisotropy and orbital moments", "method": {"name": "r²SCAN with spin–orbit coupling, in the projected form, by second variation, summed by tetrahedra", "program": "dft", "known_error": "On 20 ferromagnetic metals in our tests, given their measured structures and orders, it had the measured easy direction for 16 and the anisotropy constant within a factor of two for 10, but another order can reverse its sign. r²SCAN has no unique form for spins that can tilt. On 60 random magnets with small cells, in the DFT code but with smearing, older PAW data and coarser k-meshes, the spin–orbit part in its multicollinear form, which we trust less, differed from the projected form's by a median of 21%, and had the other sign for 6. In the projected form, second variation came within 10% of self-consistent runs for 56 of the 58 of those that had both."}, "notes": ["With so heavy an element, second variation can be a third off a self-consistent result.", "The anisotropy is for 0 K, and includes the dipolar energy. We haven't tested the orbital moments against measurements.", "An element's sites are numbered as they come in the structure.", "The remaining notes are on the crystal's structure and ground state.", "r²SCAN puts the magnetic metals Cr, Fe and Co too low in energy beside many of their compounds, so one that has been made can seem unstable, most of all where that element is among its competing phases.", "r²SCAN can give a metal moments that are too large, or that the real one lacks, and can choose the wrong order."], "values": {"anisotropy_constant_MJ_per_m3": 5.37, "anisotropy_energy_meV_per_magnetic_atom": 3.3, "easy_axis": "c", "direction_is_clear_of_the_k_point_error": true, "spin_magnetisation_T": 0.15, "orbital_moments_μB": {"spins along c": {"Cr": 0.114, "Ir1": 0.072, "Ir2": 0.034}, "spins along a": {"Cr": 0.068, "Ir1": 0.056, "Ir2": 0.05}}}, "structure": {"cell": {"a": 3.87, "c": 6.56}, "sites": [["Cr", "1a", 0, 0, 0], ["Ir", "1c", 0.5, 0.5, 0], ["Ir", "4i", 0, 0.5, 0.2844], ["P", "1d", 0.5, 0.5, 0.5]], "relaxed_in": "r²SCAN", "starting_structure": "a calculated one from the Alexandria database"}, "ground_state": {"method": "r²SCAN", "program": "dft", "energy_above_hull_meV_per_atom": 83, "magnetic_order": "ferromagnetic"}, "notes_on_the_results": {"notes": ["Spin–orbit coupling is added to the collinear state by second variation. In r²SCAN the spin moments within atomic spheres are Cr 2.04, Ir1 −0.13, Ir2 −0.14 μB.", "The easy axis is c. Spins at right angles to it, along a, cost 3.30 meV per magnetic atom more, so K = 5.37 MJ/m³, to within about 0.35 from the k-points and how they are summed.", "In meV per magnetic atom, the energy along a less that along c is made of +3.12 from spin–orbit coupling in second variation with smearing, +0.19 from removing the smearing and −0.01 from the dipolar fields between the atoms (without a sample's shape). Half the change in each element's spin–orbit energy is Cr −0.09, Ir +2.15, P −0.01. That splits what two elements cause together equally between them, and would add up to the first part if second order were exact. Here the shares add up to +2.04, which is far from it, so they are at best a rough guide to which element causes the anisotropy.", "Orbital moments are means over a site's atoms, projected on orthogonalised (Löwdin) atomic orbitals, in second variation, and positive where parallel to the atom's spin.", "The anisotropy field 2|K|/M would be 89.4 T and the hardness 17.19, but no field, magnetic hardness or energy product is given as a value where μ₀M is under 0.2 T.", "The dipolar part is summed over the spin density of the run without spin–orbit coupling. It leaves out each atom's field on itself, taking an atom to be all the points that lie nearest to it.", "In its projected form, r²SCAN sees the spin density only along the direction that is being tested, so a tilt of the spins away from that direction has no exchange field.", "The finest k-mesh has 3,456 points. The directions' energies are summed on it by tetrahedra, which have no smearing but converge more slowly with the k-mesh. The density, the spin and orbital moments and the elements' shares have a Gaussian smearing of 0.1 eV. The PAW data and the cutoff, of 627 eV, are the defaults of the DFT code."]}, "run_times": {"this_property": ["r²SCAN single point (7 atoms, 432 k-points, spin-polarised): 30 s on 4 vCPUs (Intel Xeon).", "NumPy and SciPy, dipolar sum over the spin density: 5 s on 4 vCPUs (Intel Xeon).", "r²SCAN single point with force-theorem magnetic anisotropy, continued from the converged state (7 atoms, 432 k-points, 3,456-point k-mesh for the non-self-consistent bands, spin-polarised): 3.7 min on 4 vCPUs (Intel Xeon).", "Together these used 17 vCPU-minutes."]}}